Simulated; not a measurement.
{"formula": "CaMgTe2", "space_group": "R-3m", "property": "Seebeck coefficient against doping and temperature", "of": {"carriers": "holes"}, "method": {"name": "Boltzmann equation at a constant relaxation time, on r²SCAN's bands with spin–orbit coupling and without rVV10", "program": "The DFT code and BoltzTraP2 26.3.1", "known_error": "In our only tests with gaps over 1 eV in r²SCAN, on three oxides and TiCoSb, whose gaps reach 2.2 eV, it fell short of all 14 measured coefficients, typically by a third."}, "notes": ["Each mass is that of one parabolic band with as many holes and the same conductivity or Seebeck coefficient.", "The values without an axis are for grains of all orientations side by side.", "While one sign of carrier conducts, the coefficient depends on how the relaxation time changes with energy, and not on its length. The second set of values has scattering in proportion to the density of states, which in doped crystals missed measurements by more, nearly always falling short, and sometimes had the wrong sign.", "The highest power factor is sought among the dopings of 10¹⁷ to 10²¹ per cm³ that give the coefficient the carriers' own sign, and leave the Fermi level within 0.5 eV of the gap.", "Doping only moves the Fermi level in the static crystal's bands, which is crude at 10²¹ per cm³. Phonon drag and polarons are left out, and whether the crystal can be so doped or so heated isn't calculated.", "The remaining notes are on the crystal's structure and ground state.", "The gap in r²SCAN+rVV10 is typically 20 to 30% too narrow, by our tests.", "With spin–orbit coupling a gap in r²SCAN+rVV10 is usually too narrow, so it needn't be nearer the real one than the gap without."], "structure": {"cell": {"a": 4.335, "c": 21.322}, "sites": [["Ca", "3a", 0, 0, 0], ["Mg", "3b", 0, 0, 0.5], ["Te", "6c", 0, 0, 0.2436]], "relaxed_in": "r²SCAN+rVV10", "starting_structure": "a calculated one from the Alexandria database"}, "values": {"net_doping_per_cm3": [1e+18, 1e+19, 1e+20, 1e+21], "seebeck_coefficient_microvolt_per_K": {"300 K": [446, 260, 117, 31], "600 K": [568, 372, 192, 61], "900 K": [630, 432, 242, 88]}, "seebeck_coefficient_with_scattering_by_density_of_states_microvolt_per_K": {"300 K": [353, 171, 67, 10], "600 K": [480, 287, 126, 23], "900 K": [550, 354, 173, 38]}, "seebeck_coefficient_by_axis_microvolt_per_K": {"a": {"300 K": [474, 286, 127, 32], "600 K": [584, 388, 201, 63], "900 K": [640, 442, 250, 90]}, "c": {"300 K": [418, 232, 101, 28], "600 K": [543, 348, 176, 56], "900 K": [612, 415, 228, 82]}}, "conductivity_over_relaxation_time_1e18_per_ohm_m_s": {"300 K": [0.048, 0.46, 4.1, 33], "600 K": [0.042, 0.41, 4.0, 32], "900 K": [0.038, 0.38, 3.7, 31]}, "conductivity_over_relaxation_time_by_axis_1e18_per_ohm_m_s": {"a": {"300 K": [0.035, 0.35, 3.8, 34], "600 K": [0.037, 0.37, 3.7, 33], "900 K": [0.036, 0.36, 3.6, 31]}, "c": {"300 K": [0.073, 0.67, 4.8, 32], "600 K": [0.051, 0.5, 4.4, 31], "900 K": [0.043, 0.42, 3.9, 29]}}, "undoped_seebeck_coefficient_microvolt_per_K": {"900 K": -348}, "undoped_seebeck_coefficient_with_scattering_by_density_of_states_microvolt_per_K": {"900 K": 28}, "undoped_seebeck_coefficient_by_axis_microvolt_per_K": {"a": {"900 K": -263}, "c": {"900 K": -464}}, "undoped_conductivity_over_relaxation_time_1e18_per_ohm_m_s": {"900 K": 5.3e-05}, "undoped_conductivity_over_relaxation_time_by_axis_1e18_per_ohm_m_s": {"a": {"900 K": 4.6e-05}, "c": {"900 K": 6.7e-05}}, "undoped_carriers_of_each_sign_per_cm3": {"900 K": 520000000000000.0}, "fermi_level_below_the_valence_band_top_eV": {"300 K": [-0.06, 0.0, 0.1, 0.36], "600 K": [-0.2, -0.07, 0.07, 0.35], "900 K": [-0.36, -0.18, 0.02, 0.33]}, "conductivity_mass_in_electron_masses": {"300 K": [0.59, 0.61, 0.68, 0.85], "600 K": [0.68, 0.68, 0.71, 0.88], "900 K": [0.73, 0.74, 0.76, 0.92]}, "seebeck_mass_in_electron_masses": {"300 K": [0.69, 0.73, 0.94, 1.0], "600 K": [0.89, 0.9, 0.96, 1.0], "900 K": [0.96, 0.96, 0.98, 1.0]}, "highest_power_factor_over_relaxation_time_1e10_W_per_m_K2_s": {"300 K": 5.7, "600 K": 16, "900 K": 28}, "doping_at_that_power_factor_per_cm3": {"300 K": 1e+20, "600 K": 2e+20, "900 K": 4e+20}, "seebeck_coefficient_at_that_power_factor_microvolt_per_K": {"300 K": 105, "600 K": 132, "900 K": 144}, "gap_of_these_bands_eV": 1.94}, "ground_state": {"method": "r²SCAN+rVV10", "program": "dft", "energy_above_hull_meV_per_atom": 34, "magnetic_order": "none"}, "notes_on_the_results": {"notes": ["The bands have a gap of 1.94 eV, against a gap of 2.19 eV without spin–orbit coupling.", "Within 0.3 eV of their top, the valence bands have maxima at Γ (one valley) and at Γ (one valley, 0.06 eV lower).", "The sums count the calculated bands' states within 1.2 eV of the band edges, with BoltzTraP2's limit on the Fermi function's argument (fd._FD_XMAX) set to 60. For the second set, our script finds the mean squared velocity at each energy in bins of 0.005 meV, on up to eight randomly shifted k-meshes.", "BoltzTraP2 interpolated the bands from 319 k-points that symmetry leaves distinct, and misses further points near the edges by about 1 meV. As a check, the sums were repeated with those further points in the interpolation, with other random shifts. That changes the given tables of Seebeck coefficients and conductivities by 1% or less, with a coefficient's size taken as at least 86 μV/K and at most 500.", "The undoped values hang on the gap, and the coefficient above all on the assumption that electrons and holes have the same relaxation time. At 900 K the two sets disagree even in its sign, so the bands alone don't settle it. At 900 K they hold only for a perfect crystal, since a real one's defects can outnumber so few carriers. At 300 and 600 K so few carriers cross the gap that they aren't given."]}, "run_times": {"this_property": ["r²SCAN single point, 2 runs (4 atoms): 5 s (108 k-points) and 7 s (392 k-points) on 4 vCPUs (AMD EPYC).", "r²SCAN single point with band energies, 2 runs (4 atoms, 108 k-points): 6 s (bands at 8 k-points) and 10 s (bands at 68 k-points) on 4 vCPUs (AMD EPYC).", "r²SCAN+SOC single point with band energies (4 atoms, 108 k-points, bands at 48 k-points): 13 s on 4 vCPUs (AMD EPYC).", "r²SCAN+SOC single point with band energies, 2 runs (4 atoms, 108 k-points): 9 s (bands at 138 k-points) and 11 s (bands at 173 k-points) on 16 vCPUs (AMD EPYC).", "BoltzTraP2, band interpolation and Boltzmann transport, 2 runs (4 atoms, 6 bands): 13 s (319 irreducible k-points) and 13 s (359 irreducible k-points) on 4 vCPUs (AMD EPYC).", "BoltzTraP2, band interpolation and search for valleys (4 atoms, 6 bands, 319 irreducible k-points): 5 s on 4 vCPUs (AMD EPYC).", "Together these used 10 vCPU-minutes."]}}